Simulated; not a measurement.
{"formula": "Hf2TiCu2Zn5", "space_group": "P4/mbm", "property": "electric field gradients and quadrupole couplings", "method": {"name": "r²SCAN", "program": "dft", "known_error": "In our tests on 74 crystals, none a known magnet or with a U, 83 quadrupole couplings lay typically 10% from the measured ones, but small ones can be far off, and in four salts with nearly degenerate d orbitals Fe's Mössbauer splittings were mostly 1.6 to 3 times too large."}, "notes": ["The gradients are for atoms at rest. Vzz is the tensor's principal value of largest size. A coupling is the size of eQVzz/h, for the isotope's tabulated quadrupole moment Q (Stone, IAEA, INDC(NDS)-0833, 2021). A site's number counts its element's sites in the structure's order.", "Spin–orbit coupling is left out, which can move the gradients at and beside Hf. In our tests it moved some heavy elements' by next to nothing, and Bi's in Bi₂Se₃ by over half.", "The gradients are those of the magnetic state, whose order, uneven filling of the orbitals or slight distortion can give a site a gradient or an asymmetry that the structure's symmetry forbids. Where it makes a site's atoms differ, the largest is given. An NQR line leaves out the hyperfine field of that order, which would split it.", "The remaining notes are on the crystal's structure and ground state.", "r²SCAN can give a metal moments that are too large, or that the real one lacks, and can choose the wrong order."], "caution": "Some of these results are doubtful; see the notes after them.", "structure": {"cell": {"a": 8.725, "c": 3.991}, "sites": [["Hf", "4g", 0.1807, 0.6807, 0], ["Ti", "2a", 0, 0, 0], ["Cu", "4g", 0.3856, 0.8856, 0], ["Zn", "2c", 0, 0.5, 0.5], ["Zn", "8j", 0.0565, 0.209, 0.5]], "relaxed_in": "r²SCAN", "starting_structure": "a calculated one from the Alexandria database"}, "values": {"sites": {"Hf": {"Vzz_1e21_V_per_m2": 12.1, "asymmetry": 0.94, "isotope": "177Hf", "quadrupole_coupling_size_MHz": 990, "highest_NQR_line_MHz": 192}, "Ti": {"Vzz_1e21_V_per_m2": 0.96, "asymmetry": 0.0, "isotope": "49Ti", "quadrupole_coupling_size_MHz": 5.71, "highest_NQR_line_MHz": 1.22}, "Cu": {"Vzz_1e21_V_per_m2": -4.19, "asymmetry": 0.65, "Vzz_axis": "along c", "isotope": "63Cu", "quadrupole_coupling_size_MHz": 22.3, "highest_NQR_line_MHz": 11.9}, "Zn1": {"Vzz_1e21_V_per_m2": -4.18, "asymmetry": 0.74, "isotope": "67Zn", "quadrupole_coupling_size_MHz": 12.3, "highest_NQR_line_MHz": 3.4}, "Zn2": {"Vzz_1e21_V_per_m2": -2.9, "asymmetry": 0.66, "isotope": "67Zn", "quadrupole_coupling_size_MHz": 8.56, "highest_NQR_line_MHz": 2.4}}}, "ground_state": {"method": "r²SCAN", "program": "dft", "energy_above_hull_meV_per_atom": 30, "magnetic_order": "ferromagnetic", "kind_of_order_is_decided_in_this_method": false}, "notes_on_the_results": {"notes": ["By Löwdin's projections, Cu's d orbitals hold 9.69 electrons, and dxy + dx²−y² − (dxz + dyz)/2 − dz² is −0.06, with z along the axis of Vzz. These counts move charge from anions to cations, so they compare only between sites with like neighbours, and to about 0.03 electron. A positive imbalance makes Vzz more positive, but uneven p orbitals, which aren't counted, often outweigh it.", "At Hf, Ti, Zn1 and Zn2, a coarser mesh of k-points may change the gradient by up to a quarter, or by 0.04 × 10²¹ V/m² where it is small.", "Where the asymmetry is near 1, Vzz's sign and axis say little.", "The remaining notes are on the crystal's structure and ground state.", "The magnetic order is undecided, since the lowest states are too close to rank with confidence."]}, "run_times": {"this_property": ["r²SCAN single point with electric field gradients, 2 runs (20 atoms, spin-polarised): 56 s (288 k-points) and 2.8 min (648 k-points) on 16 vCPUs (Intel Xeon).", "r²SCAN single point (20 atoms, 384 k-points, spin-polarised): 79 s on 16 vCPUs (Intel Xeon).", "Together these used 80 vCPU-minutes."]}}